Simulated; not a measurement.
{"formula": "NiZrSnS3", "space_group": "Cmcm", "property": "relaxed structure and formation energy", "method": {"name": "r²SCAN+rVV10", "program": "dft", "known_error": "On layered crystals in our tests, it missed measured formation enthalpies by 0.08 eV per atom and volumes by 1.9% on average. Its competing phases and elements may have used any of our builds. Put on one zero, their energies agreed within 0.13 meV per atom in nine of ten, but about one magnetic run in fifty ended in another state."}, "notes": ["A learned potential took the relaxation's first steps, and DFT finished it. No distortion of lower symmetry was looked for, except any that an order of spins or orbitals brings, so the crystal may be unstable against one.", "The values with spin–orbit coupling rest on a further run, with no atom moved. All the others leave it out.", "The hull is built from a list of measured and predicted phases of these elements, in the same method. Most of those were relaxed by a learned potential and then loosely by DFT, which in a few left the potential's cell as it was.", "In our tests the cohesive energies of 22 transition metals missed by 0.4 eV per atom on average, and a compound carries its elements' errors in proportion.", "A label such as S1 counts that element's sites, in the structure's order.", "Our list of phases has no other structure of this formula, so none was compared."], "caution": "Some of these results are doubtful; see the notes after them.", "values": {"formation_energy_eV_per_atom": -1.055, "energy_above_hull_meV_per_atom": 75, "cohesive_energy_eV_per_atom": 4.99, "band_gap_eV": 0.0, "states_at_fermi_level_per_eV_per_atom": 0.06, "unenhanced_sommerfeld_coefficient_mJ_per_K2_per_mol_of_atoms": 0.15, "density_g_per_cm3": 5.19, "volume_Å3_per_atom": 19.46, "magnetic_order": "none", "formation_energy_with_spin_orbit_eV_per_atom": -1.052, "band_gap_with_spin_orbit_eV": 0.0, "states_at_fermi_level_with_spin_orbit_per_eV_per_atom": 0.06, "dimensions_of_bonding": 2, "is_polar": false, "nearest_neighbours_Å": {"Ni–S": 2.26, "Zr–S": 2.54, "Ni–Sn": 2.74}, "neighbours": {"Ni": "4 S (2 at 2.26 and 2 at 2.37 Å), 2 Sn at 2.74 Å and 4 Zr at 3.13 Å [NiS₄ tetrahedron, angles 100 to 127°]", "Zr": "6 S (2 at 2.54 and 4 at 2.59 Å), 4 Ni at 3.13 Å and 2 Zr at 3.62 Å [ZrS₆ octahedron]", "Sn": "2 Ni at 2.74 Å and 4 S at 2.90 Å [SnS₄, all to one side, with angles of 77, 88 and 138°; 4 more S at 3.47 to 3.54 Å]", "S1": "2 Ni at 2.37 Å and 2 Zr at 2.54 Å", "S2": "1 Ni at 2.26 Å, 2 Zr at 2.59 Å and 2 Sn at 2.90 Å"}, "shortest_distances_of_other_pairs_Å": {"Ni–Ni": 3.62, "Sn–Sn": 3.62, "Zr–Sn": 3.74}, "lowest_mixture_of_other_formulas": [{"formula": "NiZr2S4", "space_group": "Cm", "share_of_atoms": 0.389, "formation_energy_eV_per_atom": -1.581, "structure_is_from": "the Materials Project"}, {"formula": "NiSnS", "space_group": "P2_13", "share_of_atoms": 0.333, "formation_energy_eV_per_atom": -0.462, "structure_is_by_analogy": true}, {"formula": "ZrSnS3", "space_group": "Pnma", "share_of_atoms": 0.278, "formation_energy_eV_per_atom": -1.301, "structure_is_from": "the Materials Project"}], "energy_above_that_mixture_meV_per_atom": 75}, "structure": {"cell": {"a": 3.625, "b": 13.242, "c": 9.728}, "sites": [["Ni", "4c", 0, 0.4406, 0.25], ["Zr", "4a", 0, 0, 0], ["Sn", "4c", 0, 0.7859, 0.25], ["S", "4c", 0, 0.0559, 0.25], ["S", "8f", 0, 0.3641, 0.0425]], "relaxed_in": "r²SCAN+rVV10", "before_relaxation": {"source": "a calculated one from the Alexandria database", "space_group": "Cmcm", "cell": {"a": 3.639, "b": 13.736, "c": 9.761}, "sites": [["Ni", "4c", 0, 0.4468, 0.25], ["Zr", "4a", 0, 0, 0], ["Sn", "4c", 0, 0.7934, 0.25], ["S", "4c", 0, 0.0569, 0.25], ["S", "8f", 0, 0.367, 0.0438]]}}, "notes_on_the_results": {"notes": ["The states at the Fermi level are averaged over about 0.1 eV. Its bands overlap so little that this average may be what gives it most of them, so they and the Sommerfeld coefficient are only rough.", "Through its 4 S, Ni shares edges with 4 Zr and 2 Sn, and corners with 2 Ni (Ni–S–Ni 100°). Through its 6 S, Zr shares edges with 4 Ni, 2 Zr and 2 Sn, and corners with 2 Zr (Zr–S–Zr 146°) and 4 Sn. Through its 4 S, Sn shares edges with 2 Ni, 2 Zr and 2 Sn, and corners with 4 Zr.", "The strongest bonds, judged by their lengths, form layers, and the shortest contact between those is Sn–S at 3.47 Å.", "The formation energy is relative to ferromagnetic fcc Ni, ω-Zr (lower in r²SCAN+rVV10 than its usual form), grey Sn and orthorhombic S₈.", "No lower state came from starting with parallel or opposed spins.", "Any gap is under 0.05 eV, as the valence and conduction bands touch or nearly do.", "With spin–orbit coupling it has no gap, as the valence and conduction bands touch. Without it there is none, as they touch.", "Its bands, in r²SCAN+rVV10, touch or overlap only slightly, and that functional can close a real gap."]}, "run_times": {"relaxation_and_ground_state": ["The learned potential PET-OMat, first guess at the structure, which DFT may not use (12 atoms): 10 s on 4 vCPUs (AMD EPYC).", "r²SCAN+rVV10 single point, 2 runs (12 atoms): 14 s (144 k-points, light settings) and 17 s (40 k-points, spin-polarised) on 4 vCPUs (AMD EPYC).", "r²SCAN+rVV10 single point, 7 runs (spin-polarised, light settings): from 8 s (12 atoms, 144 k-points) to 22 s (24 atoms, 72 k-points) on 16 vCPUs (AMD EPYC), summing to 1.7 min.", "r²SCAN+rVV10 relaxation, 2 runs (12 atoms): 13 s (432 k-points, 2 steps) and 22 s (180 k-points, 8 steps) on 16 vCPUs (AMD EPYC).", "r²SCAN+rVV10 single point with band energies, 3 runs (12 atoms, 180 k-points): from 8 s (bands at 15 k-points) to 20 s (bands at 551 k-points) on 16 vCPUs (AMD EPYC), summing to 41 s.", "r²SCAN+rVV10 single point with density of states (12 atoms, 96 k-points, 768-point k-mesh for the density of states): 13 s on 16 vCPUs (AMD EPYC).", "r²SCAN+rVV10+SOC single point with density of states (12 atoms, 96 k-points, 768-point k-mesh for the density of states): 34 s on 16 vCPUs (AMD EPYC).", "r²SCAN+rVV10+SOC single point with band energies (12 atoms, 96 k-points, bands at 13 k-points): 15 s on 16 vCPUs (AMD EPYC).", "Together these used 67 vCPU-minutes."]}}